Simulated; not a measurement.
{"formula": "Mo2CoIr", "space_group": "Pmm2", "property": "electric field gradients and quadrupole couplings", "method": {"name": "r²SCAN", "program": "dft", "known_error": "These runs use the DFT code's usual PAW data, as the ground state did."}, "notes": ["The gradients are for atoms at rest. Vzz is the tensor's principal value of largest size. A coupling is the size of eQVzz/h, for the isotope's tabulated quadrupole moment Q (Stone, IAEA, INDC(NDS)-0833, 2021). A site's number counts its element's sites in the structure's order.", "Spin–orbit coupling is left out, which can move the gradients at and beside Ir. In our tests it moved some heavy elements' by next to nothing, and Bi's in Bi₂Se₃ by over half.", "The gradients are those of the magnetic state, whose order, uneven filling of the orbitals or slight distortion can give a site a gradient or an asymmetry that the structure's symmetry forbids. Where it makes a site's atoms differ, the largest is given. An NQR line leaves out the hyperfine field of that order, which would split it.", "The remaining notes are on the crystal's structure and ground state.", "r²SCAN puts the magnetic metals Cr, Fe and Co too low in energy beside many of their compounds, so one that has been made can seem unstable, most of all where that element is among its competing phases.", "r²SCAN can give a metal moments that are too large, or that the real one lacks, and can choose the wrong order."], "caution": "Some of these results are doubtful; see the notes after them.", "structure": {"cell": {"a": 2.729, "b": 4.361, "c": 4.719}, "sites": [["Mo", "1a", 0, 0, 0], ["Mo", "1b", 0, 0.5, 0.3502], ["Co", "1c", 0.5, 0, 0.4858], ["Ir", "1d", 0.5, 0.5, 0.8351]], "relaxed_in": "r²SCAN", "starting_structure": "a calculated one from the Alexandria database"}, "values": {"sites": {"Mo1": {"Vzz_1e21_V_per_m2": -7.83, "asymmetry": 0.63, "isotope": "95Mo", "quadrupole_coupling_size_MHz": 4.17, "highest_NQR_line_MHz": 1.17}, "Mo2": {"Vzz_1e21_V_per_m2": 2.28, "asymmetry": 0.01, "isotope": "95Mo", "quadrupole_coupling_size_MHz": 1.21, "highest_NQR_line_MHz": 0.364}, "Co": {"Vzz_1e21_V_per_m2": 3.02, "asymmetry": 0.05, "isotope": "59Co", "quadrupole_coupling_size_MHz": 30.7, "highest_NQR_line_MHz": 6.57}, "Ir": {"Vzz_1e21_V_per_m2": -4.9, "asymmetry": 0.67, "Vzz_axis": "along b", "isotope": "191Ir", "quadrupole_coupling_size_MHz": 96.7, "highest_NQR_line_MHz": 51.8}}}, "ground_state": {"method": "r²SCAN", "program": "dft", "energy_above_hull_meV_per_atom": 95, "magnetic_order": "antiferromagnetic"}, "notes_on_the_results": {"notes": ["By Löwdin's projections in the DFT code, Ir's d orbitals hold 7.85 electrons, and dxy + dx²−y² − (dxz + dyz)/2 − dz² is −0.03, with z along the axis of Vzz. These counts move charge from anions to cations, so they compare only between sites with like neighbours, and to about 0.03 electron. A positive imbalance makes Vzz more positive, but uneven p orbitals, which aren't counted, often outweigh it.", "The gradient at Ir is less sure than the known error says.", "At Mo1, Mo2 and Co, a coarser mesh of k-points may change the gradient by up to a quarter, or by 0.04 × 10²¹ V/m² where it is small."]}, "run_times": {"this_property": ["r²SCAN single point with electric field gradients (8 atoms, 3,432 k-points, spin-polarised): 1.7 min on 16 vCPUs (Intel Xeon).", "r²SCAN single point with electric field gradients on a coarser k-mesh as a check (8 atoms, 1,760 k-points, spin-polarised): 50 s on 16 vCPUs (Intel Xeon).", "r²SCAN single point (8 atoms, 2,048 k-points, spin-polarised): 1.9 min on 16 vCPUs (Intel Xeon).", "Together these used 70 vCPU-minutes."]}}